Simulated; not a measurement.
{"formula": "CuC2NH2Br", "space_group": "P-1", "property": "electric field gradients and quadrupole couplings", "method": {"name": "r²SCAN+rVV10", "program": "dft", "known_error": "In our tests on 74 crystals, 83 quadrupole couplings of various elements lay typically 10% from the measured ones, and within 25% four times in five, though small ones can be far off."}, "notes": ["The gradients are for atoms at rest. Vzz is the tensor's principal value of largest size. A coupling is the size of eQVzz/h, for the isotope's tabulated quadrupole moment Q (Stone, IAEA, INDC(NDS)-0833, 2021). A site's number counts its element's sites in the structure's order.", "Our tests had no ²H, and no ¹⁴N in a molecule. Where water or a CH₃, NH₃ or NH₄ group turns, a measured coupling is an average, and can be far smaller.", "The remaining notes are on the crystal's structure and ground state.", "r²SCAN binds monovalent Cu in halides too weakly against divalent Cu and the metal, by 0.3 to 0.5 eV for each Cu atom in our tests against measurement. So it makes the real CuCl, CuBr and CuI unstable, and halides with less Cu too stable.", "r²SCAN+rVV10 puts Cu's and Ag's filled d levels too high, so such a compound's gap is typically 0.6 to 1.1 eV too narrow, and can close."], "caution": "Some of these results are doubtful; see the notes after them.", "values": {"sites": {"Cu": {"Vzz_1e21_V_per_m2": -5.43, "asymmetry": 0.76, "Vzz_axis": "towards a neighbouring N", "isotope": "63Cu", "quadrupole_coupling_size_MHz": 28.9, "highest_NQR_line_MHz": 15.8}, "C1": {"Vzz_1e21_V_per_m2": 2.85, "asymmetry": 0.88}, "C2": {"Vzz_1e21_V_per_m2": 2.96, "asymmetry": 0.89}, "N": {"Vzz_1e21_V_per_m2": -7.33, "asymmetry": 0.38, "isotope": "14N", "quadrupole_coupling_size_MHz": 3.62, "highest_NQR_line_MHz": 3.06}, "H1": {"Vzz_1e21_V_per_m2": 2.77, "asymmetry": 0.07, "isotope": "2H", "quadrupole_coupling_size_MHz": 0.191, "highest_NQR_line_MHz": 0.147}, "H2": {"Vzz_1e21_V_per_m2": 2.75, "asymmetry": 0.07, "isotope": "2H", "quadrupole_coupling_size_MHz": 0.19, "highest_NQR_line_MHz": 0.146}, "Br": {"Vzz_1e21_V_per_m2": -17.1, "asymmetry": 0.92, "isotope": "79Br", "quadrupole_coupling_size_MHz": 128, "highest_NQR_line_MHz": 72.4}}}, "structure": {"cell": {"a": 3.772, "b": 6.897, "c": 7.734, "alpha": 109.03, "beta": 99.26, "gamma": 95.76}, "sites": [["Cu", "2i", 0.1986, 0.443, 0.3728], ["C", "2i", 0.1148, 0.8262, 0.0098], ["C", "2i", 0.1887, 0.0068, 0.1643], ["N", "2i", 0.0746, 0.1826, 0.1561], ["H", "2i", 0.2102, 0.6857, 0.0181], ["H", "2i", 0.3403, 0.0117, 0.2976], ["Br", "2i", 0.2698, 0.3325, 0.6508]], "relaxed_in": "r²SCAN+rVV10", "starting_structure": "a measured one from the Crystallography Open Database"}, "ground_state": {"method": "r²SCAN+rVV10", "program": "dft", "energy_above_hull_meV_per_atom": 209, "magnetic_order": "none"}, "notes_on_the_results": {"notes": ["By Löwdin's projections, Cu's d orbitals hold 9.82 electrons, and dxy + dx²−y² − (dxz + dyz)/2 − dz² is +0.03, with z along the axis of Vzz. These counts move charge from anions to cations, so they compare only between sites with like neighbours, and to about 0.03 electron. A positive imbalance makes Vzz more positive, but uneven p orbitals, which aren't counted, often outweigh it.", "Where the asymmetry is near 1, Vzz's sign and axis say little."]}, "run_times": {"this_property": ["r²SCAN+rVV10 single point with electric field gradients (14 atoms, 240 k-points): 10 s on 16 vCPUs (AMD EPYC).", "r²SCAN+rVV10 single point (14 atoms, 240 k-points): 13 s on 16 vCPUs (AMD EPYC).", "Together these used 6.1 vCPU-minutes."]}}